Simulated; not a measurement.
{"formula": "ScIrTe", "space_group": "F-43m", "property": "relaxed structure and formation energy", "method": {"name": "r²SCAN", "program": "our DFT code", "known_error": "On compounds other than oxides and halides in our tests, it missed measured formation enthalpies by 0.06 eV per atom and volumes by 1.6% on average. Its competing phases and elements may have used any of our builds. Put on one zero, their energies agreed within 0.13 meV per atom in nine of ten, but about one magnetic run in fifty ended in another state."}, "notes": ["A learned potential took the relaxation's first steps, and DFT finished it. No distortion of lower symmetry was looked for, except any that an order of spins or orbitals brings, so the crystal may be unstable against one.", "The values with spin–orbit coupling rest on a further run, with no atom moved. All the others leave it out. In our tests on six compounds, our DFT code and VASP differed by 0.01 eV per atom on average in the coupling's effect on the formation energy.", "The hull is built from a list of measured and predicted phases of these elements, in the same method. Most of those were relaxed by a learned potential and then loosely by DFT, which in a few left the potential's cell as it was.", "In our tests the cohesive energies of 22 transition metals missed by 0.4 eV per atom on average, and a compound carries its elements' errors in proportion.", "The formation energy is relative to hcp Sc (ferromagnetic in r²SCAN, unlike the real metal; the moments lower that metal by about 40 meV per Sc atom), fcc Ir and trigonal Te.", "Our list of phases has no other structure of this formula, so none was compared."], "caution": "Some of these results are doubtful; see the notes after them.", "values": {"formation_energy_eV_per_atom": -1.021, "energy_above_hull_meV_per_atom": 76, "cohesive_energy_eV_per_atom": 5.49, "band_gap_eV": 0.0, "states_at_fermi_level_per_eV_per_atom": 0.004, "unenhanced_sommerfeld_coefficient_mJ_per_K2_per_mol_of_atoms": 0.01, "density_g_per_cm3": 9.68, "volume_Å3_per_atom": 20.86, "magnetic_order": "none", "formation_energy_with_spin_orbit_eV_per_atom": -0.993, "band_gap_with_spin_orbit_eV": 0.0, "states_at_fermi_level_with_spin_orbit_per_eV_per_atom": 0.0, "dimensions_of_bonding": 3, "is_polar": false, "nearest_neighbours_Å": {"Ir–Te": 2.73, "Sc–Ir": 2.73}, "neighbours": {"Sc": "4 Ir at 2.73 Å and 6 Te at 3.15 Å", "Ir": "4 Sc at 2.73 Å and 4 Te at 2.73 Å [IrTe₄ tetrahedron]", "Te": "4 Ir at 2.73 Å and 6 Sc at 3.15 Å"}, "lowest_mixture_of_other_formulas": [{"formula": "Sc2Te3", "space_group": "Fddd", "share_of_atoms": 0.556, "formation_energy_eV_per_atom": -1.443, "structure_is_from": "the Materials Project"}, {"formula": "ScIr2", "space_group": "P6_3/mmc", "share_of_atoms": 0.267, "formation_energy_eV_per_atom": -0.848, "structure_is_from": "OQMD"}, {"formula": "ScIr7", "space_group": "Fm-3m", "share_of_atoms": 0.178, "formation_energy_eV_per_atom": -0.389, "structure_is_from": "Alexandria"}], "energy_above_that_mixture_meV_per_atom": 76}, "structure": {"cell": {"a": 6.302}, "sites": [["Sc", "4a", 0, 0, 0], ["Ir", "4c", 0.25, 0.25, 0.25], ["Te", "4b", 0.5, 0.5, 0.5]], "relaxed_in": "r²SCAN", "before_relaxation": {"source": "a calculated one from the Open Quantum Materials Database", "space_group": "F-43m", "cell": {"a": 6.33}, "sites": [["Sc", "4a", 0, 0, 0], ["Ir", "4c", 0.25, 0.25, 0.25], ["Te", "4b", 0.5, 0.5, 0.5]]}}, "notes_on_the_results": {"notes": ["The states at the Fermi level are averaged over about 0.1 eV. The mesh of k-points doesn't resolve so few, so they and the Sommerfeld coefficient are only rough.", "Through its 6 Te, Sc shares faces with 4 Ir, edges with 12 Sc, and corners with 6 Sc (Sc–Te–Sc 180°) and 12 Ir. Through its 4 Te, Ir shares faces with 4 Sc, and corners with 12 Sc and 12 Ir (Ir–Te–Ir 109°).", "The ScIr₂ in the mixture lies 37 meV per atom below a measured form, which is in space group Fd-3m (COD 2310175).", "The relaxed crystal is itself among the listed phases, one built by analogy with a form of ScRhTe.", "No lower state came from starting with parallel spins.", "Any gap is under 0.05 eV, as the valence and conduction bands touch or nearly do. They are at most 0.01 eV apart.", "With spin–orbit coupling it has no gap, as the valence and conduction bands touch. Without it there is none, as they touch.", "Its bands, in r²SCAN, touch or overlap only slightly, and that functional can close a real gap."]}, "run_times": {"relaxation_and_ground_state": ["The learned potential PET-MAD, first guess at the structure, which DFT may not use (3 atoms): 13 s on 4 vCPUs (AMD EPYC).", "Our DFT code, r²SCAN single point, 4 runs (3 atoms): from 3 s (8×8×8 k-mesh, light settings) to 6 s (5×5×5 k-mesh, spin-polarised) on 4 vCPUs (AMD EPYC), summing to 17 s.", "Our DFT code, r²SCAN relaxation, 2 runs (3 atoms): 9 s (9×9×9 k-mesh, 4 steps) and 9 s (15×15×15 k-mesh, 3 steps) on 4 vCPUs (AMD EPYC).", "Our DFT code, r²SCAN single point with band energies, 3 runs (3 atoms, 9×9×9 k-mesh): from 4 s (bands at 132 k-points) to 6 s (bands at 9 k-points) on 4 vCPUs (AMD EPYC), summing to 15 s.", "Our DFT code, r²SCAN single point with density of states (3 atoms, 13×13×13 k-mesh): 6 s on 4 vCPUs (AMD EPYC).", "Our DFT code, r²SCAN+SOC single point with density of states (3 atoms, 13×13×13 k-mesh): 10 s on 16 vCPUs (AMD EPYC).", "Our DFT code, r²SCAN+SOC single point with band energies (3 atoms, 13×13×13 k-mesh, bands at 9 k-points): 8 s on 4 vCPUs (AMD EPYC).", "Together these used 7.8 vCPU-minutes."]}}